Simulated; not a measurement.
{"formula": "NbO", "space_group": "Pm-3m", "property": "dilute substitutional solute", "of": {"solute": "C", "on_the_site_of": "O"}, "method": {"name": "r²SCAN supercell, relaxed in a fixed cell and corrected for its strain", "program": "dft", "known_error": "In pure non-magnetic metals, plain r²SCAN missed 22 measured heats of solution by 0.13 eV on average and up to 0.5, 32 changes of volume by 0.6 Å³ and up to 3.8, with transition metals' the worst, and 18 bindings with a vacancy by 0.07 eV and up to 0.2, and all three heats at saturation were 0.3 to 0.7 eV too high; no compound was checked."}, "notes": ["One atom of C took the place of one of O in a supercell of 54 atoms that repeats every 9.4 Å, and the atoms were relaxed in the fixed cell."], "values": {"replaces": "O", "heat_of_solution_from_its_element_eV": -0.28, "chemical_potential_of_the_replaced_atom_for_that_heat_from_its_element_eV": -4.44, "heat_of_solution_at_saturation_eV": 1.19, "change_of_volume_Å3_per_solute_atom": 2.2, "strongest_binding_with_a_neighbouring_vacancy_eV": -0.16, "that_vacancy_is_of": "O"}, "structure": {"cell": {"a": 4.217}, "sites": [["Nb", "3c", 0, 0.5, 0.5], ["O", "3d", 0.5, 0, 0]], "relaxed_in": "r²SCAN", "starting_structure": "a measured one from the Crystallography Open Database"}, "ground_state": {"method": "r²SCAN", "program": "dft", "energy_above_hull_meV_per_atom": 0, "magnetic_order": "none"}, "notes_on_the_results": {"notes": ["Its heat of solution on O is −0.28 eV, counted from graphite (space group P6_3/mmc), so dissolving it gives off heat. That is for the growth of the host that favours the solute most, with a chemical potential, counted from the element at 0 K, of −4.44 eV for O, in equilibrium with elemental Nb. At saturation the heat on O is 1.19 eV, with chemical potentials, counted from the elements at 0 K, of −1.08 eV for C and −4.06 eV for O, in equilibrium with solid Nb₆C₅ from the Materials Project and solid Nb₂O₃ (structure by analogy). That heat depends on how stable solid Nb₂O₃ really is, for which only a predicted structure was used. The higher the heat at saturation, the less dissolves there. The other elements' sites weren't calculated, and may be cheaper.", "Relaxing moves the nearest atoms: 4 Nb by 0.04 Å inwards. The C stays on the site, and as nearest neighbours has 4 Nb at 2.07 Å. By the cell's stress and the host's bulk modulus, each atom of C would swell the crystal by 2.2 Å³, or 17% of a mean atom's volume. This state has no moments, and no run started with one on the solute.", "Its binding energy with a vacancy of O at 2.98 Å is −0.16 eV, so they repel. There the C, which is on O, hardly moves towards the empty site or away. With other neighbours it is −1.24 eV for Nb at 2.11 Å. Each is counted from the solute and the vacancy in cells of their own, with every cell corrected for its strain. A lone vacancy takes 1.57 eV on Nb and 1.64 eV on O, in the growth for which the heat of solution is given.", "No site between the atoms was calculated. Each cell was relaxed again after the C, or a lone vacancy's neighbour, had been pushed 0.3 Å off its place, so that no symmetry could hold it. That gained no more than 0.02 eV. A lower form may still have been missed. Zero-point motion and the entropy of vibrations are left out."]}, "run_times": {"this_property": ["Choice of a supercell: 3 s on 16 vCPUs (Intel Xeon).", "r²SCAN single point, 13 runs: from 18 s (6 atoms, 1,944 k-points) to 3.5 min (53 atoms, 6×6×6 k-mesh) on 16 vCPUs (AMD EPYC), summing to 20 min.", "r²SCAN relaxation in a fixed cell, 15 runs (3×3×3 k-mesh): from 24 s (54 atoms, 4 steps) to 56 s (53 atoms, 7 steps) on 16 vCPUs (AMD EPYC), summing to 10 min.", "Together these used 8.0 vCPU-hours.", "Its runs, timed or not, include those on the perfect crystal, but not any shared ones behind its elements' energies and its competing phases."]}}